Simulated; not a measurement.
{"formula": "Hf2MoIr", "space_group": "Fm-3m", "property": "magnetic ground state among collinear orders", "method": {"name": "r²SCAN", "program": "dft", "known_error": "On metals with no moment on V to Ni or in an f shell in our tests, it told rightly whether a magnet has a net moment or is an antiferromagnet in 4 of 7, gave moments to 7 of 18 that have no magnetic order, and made weak magnets' moments several times too large. Its competing phases and elements may have used one too. Put on one zero, their energies agreed within 0.13 meV per atom in nine of ten, but about one magnetic run in fifty ended in another state."}, "notes": ["The moments are spins alone, and a site's is that within a sphere whose radius is about 0.4 of its atom's shortest bond.", "The values with spin–orbit coupling rest on a further run, with no atom moved and the spins started along c. All the others leave it out."], "caution": "Some of these results are doubtful; see the notes after them.", "structure": {"cell": {"a": 6.537}, "sites": [["Hf", "8c", 0.25, 0.25, 0.25], ["Mo", "4a", 0, 0, 0], ["Ir", "4b", 0.5, 0.5, 0.5]], "relaxed_in": "r²SCAN", "starting_structure": "a calculated one from the Materials Project"}, "values": {"magnetic_order": "ferromagnetic", "kind_of_order_is_decided_in_this_method": false, "net_moment_μB_per_formula_unit": 0.2, "magnetisation_T": 0.034, "site_moments_μB": {"Mo": 0.14, "Ir": 0.05}, "spin_polarisation_at_fermi_level_percent": -30, "with_spin_orbit": {"net_spin_moment_μB_per_formula_unit": 0.07}, "without_it_on_the_same_k_points": {"net_spin_moment_μB_per_formula_unit": 0.17}, "list_of_orders": [{"order": "parallel spins", "energy_meV_per_magnetic_atom": -1.2}, {"order": "no moments", "energy_meV_per_magnetic_atom": 0}]}, "ground_state": {"method": "r²SCAN", "program": "dft", "energy_above_hull_meV_per_atom": 12}, "notes_on_the_results": {"notes": ["By their coarse meshes of k-points, the list's energies can be several meV off.", "The polarisation is averaged over about 0.1 eV, and is negative since it favours the minority spin.", "The magnetic order is undecided, since the lowest states are too close to rank with confidence. The values are for one of them. DFT often gives a metal weak moments that the real one lacks, so this one's may not be real.", "This is the lowest state found from seven collinear starts. The list's distances and energies, per Mo, are from rougher runs with fewer k-points, on the structure relaxed from parallel spins. With the two compared states relaxed and with the full k-points, the best other state lies 2.1 meV per Mo higher."]}}